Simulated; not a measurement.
{"formula": "CsK2OsO4", "space_group": "I-4m2", "property": "Mössbauer parameters", "of": {"nucleus": "189Os"}, "method": {"name": "r²SCAN", "program": "dft", "known_error": "These runs use the DFT code's usual PAW data, as the ground state did."}, "notes": ["The parameters are for atoms at rest. Velocities are for the γ ray of 36.2 keV. The coupling is eQVzz, for the ground level's tabulated quadrupole moment Q of +860 mb (Stone, IAEA, INDC(NDS)-0833, 2021).", "The hyperfine field rests on the calculated magnetic order, leaves out its orbital and dipolar parts, which can be as large, and isn't given as a value. It has hardly been tested at this nucleus, and may be several times off.", "The isomer shift is against a source of ¹⁸⁹Ir, from the density at the nucleus by a straight line that is fitted to the measured shifts of 5 sites. So few sites, none of them in an alloy, make the known error itself unsure, and three of them are complex ions, which we calculated in salts of our own choice. We haven't compared this nucleus's calculated couplings with measured ones.", "Spin–orbit coupling is left out, which can move the gradients at and beside Os. In our tests it moved some heavy elements' by next to nothing, and Bi's in Bi₂Se₃ by over half.", "The gradients are those of the magnetic state, whose order, uneven filling of the orbitals or slight distortion can give a site a gradient or an asymmetry that the structure's symmetry forbids.", "The gradient at Os depends on how its open d shell is filled, which spin–orbit coupling, left out here, can change. In our tests on four salts of Fe with nearly degenerate d orbitals, the splittings were mostly 1.6 to 3 times too large.", "The remaining notes are on the crystal's structure and ground state.", "The magnetic orders were compared without spin–orbit coupling, which is strong on Os, and can change which is lowest.", "r²SCAN can choose the wrong magnetic order, or give one to a crystal that really has none."], "caution": "The crystal's structure or ground state is in some doubt; see the notes after the results.", "values": {"sites": {"Os": {"isomer_shift_mm_per_s": -3.04, "quadrupole_coupling_mm_per_s": 46.08, "Vzz_1e21_V_per_m2": 64.7, "asymmetry": 0.39, "Vzz_axis": "along c", "contact_hyperfine_field_T": null}}}, "structure": {"cell": {"a": 6.433, "c": 7.703}, "sites": [["Cs", "2a", 0, 0, 0], ["K", "2b", 0, 0, 0.5], ["K", "2c", 0, 0.5, 0.25], ["Os", "2d", 0, 0.5, 0.75], ["O", "8h", 0.2979, 0.7979, 0.25]], "relaxed_in": "r²SCAN", "starting_structure": "a calculated one from the Alexandria database"}, "ground_state": {"method": "r²SCAN", "program": "dft", "energy_above_hull_meV_per_atom": 35, "magnetic_order": "antiferromagnetic", "kind_of_order_is_decided_in_this_method": false}, "notes_on_the_results": {"notes": ["At Os the calculation gives a contact hyperfine field of size 9.3 T.", "By Löwdin's projections in the DFT code, Os's d orbitals hold 5.86 electrons, and dxy + dx²−y² − (dxz + dyz)/2 − dz² is −0.94, with z along the axis of Vzz. These counts move charge from anions to cations, so they compare only between sites with like neighbours, and to about 0.03 electron. A positive imbalance makes Vzz more positive, but uneven p orbitals, which aren't counted, often outweigh it.", "The remaining notes are on the crystal's structure and ground state.", "The magnetic order is undecided, since the lowest states are too close to rank with confidence.", "The gap depends on the order: in r²SCAN and on the same k-points, another state, with a net moment of 1.0 μB per formula unit, has a gap that is 0.11 eV narrower.", "In its magnetic order, a distortion strains the crystal by up to 0.7% and shifts atoms by up to 0.03 Å, which is averaged out in the structure that is given.", "Without a U, the gap in r²SCAN of a compound with moments on an open d shell can be several times too narrow."]}, "run_times": {"this_property": ["r²SCAN single point with electric field gradients (16 atoms, 144 k-points, spin-polarised): 76 s on 4 vCPUs (Intel Xeon).", "r²SCAN single point (16 atoms, 144 k-points, spin-polarised): 66 s on 16 vCPUs (Intel Xeon).", "Together these used 23 vCPU-minutes."]}}